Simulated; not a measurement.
{"formula": "Cu2Mn(PO4)2", "space_group": "P1", "property": "effective masses", "method": {"name": "r²SCAN+U without spin–orbit coupling or phonons, as the bare bands' conductivity masses, averaged over each edge's carriers at 300 K", "program": "The DFT code and BoltzTraP2 26.3.1"}, "notes": ["A carrier's mass is the harmonic mean over directions.", "The distance to the next band is the least at one k-point, among the states within 0.1 eV of the edge.", "The moments are held in their order, which a real crystal may have lost at 300 K. Another order, even of nearly the same energy, can halve or double a heavy mass.", "Values are capped at 50 mₑ. A heavier mass is only rough, and the interpolation's noise can make it far too light.", "These masses can depend strongly on the U, and with the same U two codes differed by a quarter in one of our tests. Real carriers in such a crystal may hop as small polarons, which are left out.", "The remaining notes are on the crystal's structure and ground state.", "r²SCAN binds monovalent Cu in oxides too weakly against divalent Cu and the metal, by about 0.1 eV for each Cu atom in our test against measurement. So it makes Cu₂O unstable against CuO and Cu, though the real one is stable.", "r²SCAN+U can choose the wrong magnetic order, or give one to a crystal that really has none."], "caution": "Some of these results are doubtful; see the notes after them.", "values": {"electron_mass_mₑ": "over 50", "electron_masses_by_direction_mₑ": {"at 7° from the normal to the bc plane": "over 50", "at 7° from b": "over 50", "at 5° from the normal to the ab plane": "over 50"}, "electron_density_of_states_mass_mₑ": 26, "effective_density_of_conduction_states_at_300_K_per_cm3": 3.4e+21, "distance_to_the_next_conduction_band_of_its_spin_eV": 0.23, "hole_mass_mₑ": 15, "hole_masses_by_direction_mₑ": {"at 5° from a": 5.8, "at 16° from b": 33, "normal to the ab plane": "over 50"}, "hole_density_of_states_mass_mₑ": 15, "effective_density_of_valence_states_at_300_K_per_cm3": 1.4e+21, "distance_to_the_next_valence_band_of_its_spin_eV": 0.3}, "structure": {"cell": {"a": 4.819, "b": 5.415, "c": 6.353, "alpha": 73.41, "beta": 86.9, "gamma": 68.97}, "sites": [["Cu", "1a", 0, 0, 0], ["Cu", "1a", 0.2627, 0.2326, 0.3155], ["Mn", "1a", 0.558, 0.4954, 0.6259], ["P", "1a", 0.6332, 0.5569, 0.0986], ["P", "1a", 0.906, 0.8867, 0.5352], ["O", "1a", 0.0396, 1.0012, 0.314], ["O", "1a", 0.0947, 0.5886, 0.6459], ["O", "1a", 0.4245, 0.8414, 0.9714], ["O", "1a", 0.5009, 0.4475, 0.3187], ["O", "1a", 0.59, 0.8971, 0.4824], ["O", "1a", 0.6617, 0.3508, 0.9629], ["O", "1a", 0.8924, 0.076, 0.6811], ["O", "1a", 0.9383, 0.565, 0.1483]], "relaxed_in": "r²SCAN+U (U = 1.7 eV on Mn)", "starting_structure": "a guess, made by putting other elements into another crystal's structure, and relaxing or resizing it with learned potentials"}, "ground_state": {"method": "r²SCAN+U", "program": "dft", "energy_above_hull_meV_per_atom": 6, "magnetic_order": "antiferromagnetic"}, "notes_on_the_results": {"notes": ["Electrons: 76 mₑ at 7° from the normal to the bc plane, 240 at 7° from b and 310 at 5° from the normal to the ab plane, with a harmonic mean of 150. Their density-of-states mass, with all bands and valleys, is 26.1 mₑ. At the edge's own wavevector, the next band of its spin lies 0.28 eV higher. Among the states within 0.1 eV of the edge, that vertical distance falls to about 0.23 eV.", "Holes: 5.79 mₑ at 5° from a, 32.7 at 16° from b and 530 normal to the ab plane, with a harmonic mean of 14.6. Their density-of-states mass, with all bands and valleys, is 14.6 mₑ. At the edge's own wavevector, the next band of its spin lies 0.31 eV lower. Among the states within 0.1 eV of the edge, that vertical distance falls to about 0.30 eV.", "The gap of these bands, 1.05 eV, is well under HSE06's, 2.76, but HSE06 can overstate the gaps of such compounds, so either may be the nearer.", "The magnetic cell is twice as large as the crystal's primitive cell. That folds the bands, so the next band can be the same one, brought from another wavevector.", "The remaining notes are on the crystal's structure and ground state.", "The crystal has moments on Cu, which has no U, and in our tests on such compounds the gap in r²SCAN+U was typically a third of HSE06's."], "on_the_method": {"known_error": "We have no test on magnets or on bands as narrow as its electrons' and holes', whose masses depend strongly on the functional and the U, and whose real carriers often hop as small polarons."}}, "run_times": {"this_property": ["r²SCAN+U single point with band energies, 5 runs (26 atoms, 160 k-points, spin-polarised): from 46 s (bands at 1 k-point) to 3.0 min (bands at 320 k-points) on 16 vCPUs (AMD EPYC), summing to 10 min.", "BoltzTraP2, band interpolation and Boltzmann transport (26 atoms, 10 bands, 206 irreducible k-points): 5 s on 4 vCPUs (AMD EPYC).", "Together these used 2.7 vCPU-hours."]}}